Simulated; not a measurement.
{"formula": "PdCuAu4", "space_group": "C2/m", "property": "orbital make-up of the electronic states", "method": {"name": "r²SCAN, with Löwdin's projections of the states", "program": "our DFT code", "known_error": "In our tests on 61 crystals, our DFT code and VASP agreed within 0.05 eV on a centre and 1 point on a share nine times in ten, but another choice of orbitals often changes a share by 10 to 60% of itself, and typically moves a centre by 0.1 eV, or by 0.3 for an early metal's d and 0.7 for a metal's p."}, "notes": ["Our DFT code projects the states on free atoms' orbitals, made orthogonal by Löwdin's method, and our own script averages over energy, so counts and shares are approximate.", "A shell's centre is the mean energy of the middle 80% of its filled states, over all its element's atoms, and its marks are the means around their 10% and 90% points. Its count includes its share of the bonds, so a formally empty shell has one too.", "Energies are from the Fermi level, and states are counted down to −12 eV. A shell may have gaps between its marks, so its centre is a mean and needn't be a level. Weight in a distant band can pull a mark far out, and the centre too.", "Densities of states are of both spins, and are converged to about 5%, except beside narrow peaks and in dips. Those at the Fermi level are averaged over about 0.1 eV, so beside a steep edge they take in its tail.", "These states are calculated without spin–orbit coupling, which would split Au 5d."], "caution": "Some of these results are doubtful; see the notes after them.", "values": {"filled_shells": {"Pd 4d": {"electrons_per_atom": 9.5, "centre_eV": -2.27, "lower_mark_eV": -5.0, "upper_mark_eV": -1.0}, "Cu 3d": {"electrons_per_atom": 9.8, "centre_eV": -2.14, "lower_mark_eV": -3.7, "upper_mark_eV": -1.4}, "Au 5d": {"electrons_per_atom": 9.7, "centre_eV": -4.35, "lower_mark_eV": -6.2, "upper_mark_eV": -2.1}}, "states_at_the_fermi_level_per_eV_per_atom": 0.27, "mean_states_per_eV_per_atom_in_ranges_from_the_fermi_level": {"−1.5 to 0 eV": 0.81, "−0.3 to 0 eV": 0.3, "0 to 0.3 eV": 0.26, "0 to 1.5 eV": 0.27}, "shares_at_the_fermi_level_percent": {"Au 5d": 20, "Pd 4d": 18, "Cu 3d": 6, "the rest": 56}, "states_at_the_fermi_level_per_eV_per_atom_of_its_element": {"Pd 4d": 0.28, "Cu 3d": 0.093, "Au 5d": 0.082}}, "structure": {"cell": {"a": 7.436, "b": 4.761, "c": 5.593, "beta": 98.81}, "sites": [["Pd", "2a", 0, 0, 0], ["Cu", "2c", 0, 0, 0.5], ["Au", "4i", 0.3291, 0, 0.836], ["Au", "4i", 0.3318, 0, 0.3424]], "relaxed_in": "r²SCAN", "starting_structure": "a calculated one from the Alexandria database"}, "ground_state": {"method": "r²SCAN", "program": "our DFT code", "energy_above_hull_meV_per_atom": 43, "magnetic_order": "none"}, "notes_on_the_results": {"notes": ["Within 1.5 eV of the Fermi level the density of states, per eV and atom and averaged over about 0.1 eV, is highest (2.65) at the lower end of that range. Within 1.5 eV of the Fermi level it is lowest (0.26) at +0.20 eV.", "The rest of the states lies in shells that aren't named, such as most elements' outer s, or in no orbital, as between the atoms. At the Fermi level it is so large that the named shells are a poor description. Most metals' empty p shells aren't projected on, so their neighbours' counts and shares take in part of that weight."]}, "run_times": {"this_property": ["Our DFT code, r²SCAN single point with density of states (6 atoms, 567 k-points, 3,468-point k-mesh for the density of states): 31 s on 16 vCPUs (AMD EPYC)."]}}